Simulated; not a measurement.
{"formula": "La3Pt7Au2", "space_group": "R-3m", "property": "optical response and colour of a metal", "method": {"name": "r²SCAN", "program": "dft", "known_error": "In our tests on 21 metals, its reflectance near 633 nm missed the measured one by 4 percentage points in the median, but by 19 to 28 in copper, TiN and AuAl₂, and in an earlier test by 38 in VN."}, "notes": ["The spectrum is that of independent particles, without local fields or spin–orbit coupling. The free electrons' damping isn't calculated, but taken as 0.1 eV. The transitions between bands are smeared by 0.1 eV, and their lifetimes, which would smooth peaks and dips, are left out.", "A reflectance is a flat surface's at normal incidence, and the colour is that of its mirror reflection in daylight. They and ε are means over polarisations. The film is free-standing and has that mean ε, and the sunlight is AM1.5G. The sphere is far smaller than the wavelength, and a value for a range is a mean over photon energy.", "r²SCAN misplaces the f levels of La, so the transitions from or to them are unreliable.", "The lowest plasmon is taken as the first energy at which ε₁ rises through zero with an ε₂ under 2, or under 5 if that zero is sharp."], "structure": {"cell": {"a": 5.522, "c": 26.955}, "sites": [["La", "3a", 0, 0, 0], ["La", "6c", 0, 0, 0.1395], ["Pt", "3b", 0, 0, 0.5], ["Pt", "18h", 0.1651, 0.8349, 0.248], ["Au", "6c", 0, 0, 0.3333]], "relaxed_in": "r²SCAN", "starting_structure": "a calculated one from the Alexandria database"}, "values": {"unscreened_plasma_energy_of_free_electrons_eV": 2.76, "least_unscreened_plasma_energy_over_polarisations_eV": 2.58, "polarisation_of_plasmon_and_onset": "along c", "lowest_plasmon_eV": null, "interband_onset_eV": null, "reflectance_percent": {"450 nm": 52, "550 nm": 58, "633 nm": 58, "650 nm": 58}, "permittivity_at_633_nm": {"ε1": -1.1, "ε2": 24}, "interband_ε2": {"0.5 eV": 78, "0.75 eV": 61, "1 eV": 47, "1.25 eV": 27, "1.5 eV": 27, "2 eV": 23, "3 eV": 14, "5 eV": 8.4}, "plasmonic_quality_−ε1/ε2_at_633_nm": 0.04, "colour_CIELAB": {"L*": 80, "a*": 0, "b*": 4, "C*": 4}, "sunlight_absorbed_by_an_opaque_piece_percent": 41, "daylight_through_a_10_nm_film_percent": 22, "width_of_hyperbolic_range_eV": 0.0, "absorption_of_a_small_sphere_in_water_um2_per_um3": {"400 to 700 nm": 14, "700 to 1350 nm": 4.5}, "mean_interband_ε2_from_800_to_2500_nm": 46}, "ground_state": {"method": "r²SCAN", "program": "dft", "energy_above_hull_meV_per_atom": 31, "magnetic_order": "none"}, "notes_on_the_results": {"notes": ["The free electrons' plasma energy is 2.76 eV (2.6 across c and 3.1 along c). The plasmon is given for light polarised along c, where the crystal conducts best. That polarisation's ε₁ first rises through zero at 0.44 eV, but with an ε₂ of 88 that is too damped to count as a plasmon. That polarisation has no plasmon up to 24 eV.", "For light polarised along c, the ε₂ of the transitions between bands is already over 1 at 0.3 eV, the lowest energy that is looked at, so no onset is given.", "At 633 nm, by axis, ε is 5.3 + 23i across c and −14 + 25i along c. Depending on the polarisation, it reflects 53% across c and 69% along c, a contrast of 16 points.", "The absorption of a small sphere of it in water has no strong, clear peak between 0.5 and 5 eV, but rises to 59 μm² per μm³ by 5 eV. The sphere's plasmon needs ε₁ near −3.5 and a small ε₂.", "From 1.19 eV to 2.60 eV, ε₁ is negative for one polarisation and positive for another, and that is the widest of several such stretches. But to count as hyperbolic it has to be larger in size than ε₂ in both, and no such range is 0.05 eV wide. Within that stretch it comes nearest at 1.34 eV, where ε is 6.6 + 20i across c and −12 + 36i along c."]}, "run_times": {"this_property": ["r²SCAN single point with independent-particle optics (12 atoms, 256 k-points, 240 bands, k·p interpolation between the k-points): 3.0 min on 4 vCPUs (AMD EPYC)."]}}